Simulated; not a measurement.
{"subject": "Diffusion of one Ru adatom on Ir(111) under 3% of biaxial tension", "series": ["Adatoms on Ir(111) under 3% of biaxial tension, in which the adatom changes", "Ru adatoms on Ir(111), under strain, in which the biaxial strain changes"], "substrate": "The cell has Ir₆₄ and one adatom, in 11.17 × 11.17 Å at 60°, and is 22.1 Å high. It was cut from the fcc crystal (a = 3.834 Å in r²SCAN+rVV10), with close-packed rows along x, and its lowest 32 atoms are held. The clean slab was relaxed in each semilocal method, also from one random shake, which found nothing lower by over 0.02 eV. No other reconstruction was tried, whatever the real face does.", "method": {"r²SCAN+rVV10": "Plane-wave PAW in the DFT code, with a cutoff of 570 eV (the middle of a smooth one), 3 × 3 k-points centred on Γ, Gaussian smearing of 0.15 eV extrapolated to zero, and a dipole correction. Spin is collinear, with a free moment. Each site and saddle is converged to 0.03 eV/Å on DFT's own forces, and each saddle's DFT curvature along its path is negative or nearly zero, unless a doubt says otherwise. Forces had an SCF tolerance of 1e-6 eV an atom, which is looser than the default. Each energy had the default, and the program's search for lower electronic states.", "PBEsol": "Converged in the same way at its own lattice constant (-0.1%), with a cutoff of 420 eV. Its points began at r²SCAN+rVV10's, and it had no search of its own for other sites or paths.", "RPBE": "Converged in the same way at its own lattice constant (+1.4%), with a cutoff of 420 eV. Its points began at r²SCAN+rVV10's, and it had no search of its own for other sites or paths.", "search": "The learned potential PET-MAD-S v1.6.0 and then PET-OMat-S v1.0.0, corrected to this case's 13 r²SCAN+rVV10 points, proposed the structures. From 6 unlike places it found 2 sites and traced 2 paths between sites, and 4 exchanges with one surface atom, of which DFT followed the lowest if it came within about 0.6 eV of the hops. Every energy here is DFT's, but which sites a saddle joins, and the stability of each point in other directions, rest on that corrected potential. An exchange that DFT didn't follow can still end far below the adatom's lowest site.", "left_out": "The energies have no zero-point or thermal part, and no spin–orbit coupling. The cell is neutral, and the surface has no defects but those named."}, "known_errors": ["No measurement on a strained, capped, alloyed or partly covered metal was compared. Against 87 measured barriers on flat faces, mostly of metals, r²SCAN+rVV10's median error is 26% (0.08 eV), more often too high than too low, which misses our mark of 20%. Between cases that share an adatom or a substrate and differ by over 0.1 eV, it has the right order in 169 of 186 pairs, with a mean error of 47% of the mean difference. The measurements have errors too, and those of different laboratories sometimes differ severalfold. On the 67 that all three have, the median errors are 25% in r²SCAN+rVV10, 26% in PBEsol and 19% in RPBE.", "Against 26 measured adsorption energies of metal atoms, nearly all on metals, r²SCAN+rVV10's median error is 26% (0.53 eV; always guessing the measured median gives 15%), and it binds too strongly in 21. That misses our mark of 10%.", "A harder search from other starts, begun on another potential, was made for 24 random cases of this sort. It changed none of 31 barriers by over 0.03 eV, and 2 more had a value in only one of the searches. Rearranged structures are only met by chance, and it met one over 0.1 eV below the usual search's lowest in 1 of those cases. In one its lowest site was 1.6 eV (20%) higher.", "In 15 random cases on flat metals, two more layers with a finer k-mesh and more vacuum changed barriers by a mean of 0.01 eV (2% of their mean size) and at most 0.03 eV, and adsorption energies by a mean of 0.04 eV (1% or less of their mean size) and at most 0.14 eV. In 1 case the larger cell gave no barrier. In one more the two cells' lowest sites were unlike structures, 2.8 eV apart.", "In 11 random cases on flat metals, a wider cell changed barriers by a mean of 0.01 eV (3% of their mean size) and at most 0.07 eV, and adsorption energies by a mean of 0.04 eV (1% of their mean size) and at most 0.11 eV. In one more the two cells' lowest sites were unlike structures, 1.1 eV apart."], "meanings": "An adsorption energy is from the clean slab and the free atom, and is negative where the atom binds. A barrier for hopping is the highest saddle on the lowest route that was found from the adatom's lowest site to a copy of it, less that site's energy. A structure counts as rearranged, and not as a site, if an atom of the slab has left its place, or if the adatom lies over 2 Å below where it would touch the slab from above (by covalent radii).", "doubts": ["Some of these results are doubtful; see the notes after them."], "energies_eV": {"barrier for hopping, in the easiest direction": {"r²SCAN+rVV10": 0.411, "PBEsol": 0.661, "RPBE": 0.523}, "adsorption energy": {"r²SCAN+rVV10": -5.385, "PBEsol": -6.264, "RPBE": -4.818}}, "agreement_between_methods": ["The barrier for hopping spans 0.250 eV among these 3 methods, or 47% of their mean size.", "The adsorption energy spans 1.446 eV among these 3 methods, or 26% of their mean size.", "They agree on the sign of each energy that more than one of them gives."], "rates_per_second": {"about": "At 25, 100, 250 and 400 °C, for crossing one copy of that saddle from the site that its barrier counts from, by transition-state theory with no tunnelling or recrossing. Every method takes r²SCAN+rVV10's prefactors, which treat the adatom alone, on a held slab, as a quantum harmonic oscillator. The prefactors haven't been checked against measurements, and an error of 0.1 eV in a barrier changes a rate 49-fold at 25 °C and 5.6-fold at 400 °C.", "hopping, in the easiest direction": {"prefactor": "3.6e12, 3.6e12, 3.6e12, 3.6e12 (from vibrations of 4.1, 4.1 and 5.1 THz at the site, and 4.5 and 5.6 THz across the saddle)", "r²SCAN+rVV10": "4.0e5, 1.0e7, 3.9e8, 3.0e9", "PBEsol": "2.4e1, 4.2e3, 1.5e6, 4.0e7", "RPBE": "5.2e3, 3.1e5, 3.3e7, 4.3e8", "fastest_over_slowest": "1.7e4, 2.4e3, 2.6e2, 74"}}, "routes_in_r²SCAN+rVV10": {"barrier for hopping, in the easiest direction": "Routes of this height span the whole plane. On the corrected potential one of them has 2 moves, of 1.6 and 1.6 Å, and advances by (2.8, 0.0) Å."}, "sites_and_saddles_in_r²SCAN+rVV10": {"lowest site": {"place": "an hcp hollow (above an atom of the second layer)", "nearest_neighbours_A": "3 Ir at 2.39", "height_over_the_clean_slab's_outermost_atom_A": 1.55, "most_displaced_atom_of_the_slab": "Ir, by 0.26 Å", "adatom's_Bader_charge_e": 0.28, "adatom's_Hirshfeld_moment_muB": 1.62, "cell's_moment_muB": 2.44, "change_in_the_work_function_eV": -0.47, "atoms_around_the_adatom_A": "Ru 0.00 0.00 0.00; Ir 1.62 0.93 -1.50; Ir 0.00 -1.87 -1.50; Ir -1.62 0.93 -1.50; Ir 0.00 3.24 -1.54; Ir 2.80 -1.62 -1.54; Ir -2.80 -1.62 -1.54; Ir 0.00 0.00 -3.62"}, "saddle of the hop": {"energy_over_the_lowest_site_eV": 0.411, "place": "a bridge", "nearest_neighbours_A": "2 Ir at 2.38", "height_over_the_clean_slab's_outermost_atom_A": 1.8, "most_displaced_atom_of_the_slab": "Ir, by 0.21 Å", "adatom's_Bader_charge_e": 0.33, "adatom's_Hirshfeld_moment_muB": 2.34, "cell's_moment_muB": 3.55, "change_in_the_work_function_eV": -0.62, "adatom's_rough_share_of_the_motion_along_the_path": 0.91, "atoms_around_the_adatom_A": "Ru 0.00 0.00 0.00; Ir 1.60 -0.08 -1.76; Ir -1.60 -0.08 -1.76; Ir 0.00 2.28 -1.73; Ir 0.00 -2.54 -1.75; Ir 0.00 -0.91 -3.90; Ir -2.82 2.33 -1.79; Ir 2.82 2.33 -1.79"}, "other site 1": {"energy_over_the_lowest_site_eV": 0.2, "place": "an fcc hollow (above no atom of the second layer)", "nearest_neighbours_A": "3 Ir at 2.39", "height_over_the_clean_slab's_outermost_atom_A": 1.6, "most_displaced_atom_of_the_slab": "Ir, by 0.25 Å", "adatom's_Bader_charge_e": 0.28, "adatom's_Hirshfeld_moment_muB": 1.77, "cell's_moment_muB": 3.12, "change_in_the_work_function_eV": -0.47, "atoms_around_the_adatom_A": "Ru 0.00 0.00 0.00; Ir -1.60 -0.92 -1.52; Ir 1.60 -0.92 -1.52; Ir 0.00 1.85 -1.52; Ir 2.83 1.63 -1.59; Ir -2.83 1.63 -1.59; Ir 0.00 -3.26 -1.59; Ir -1.38 0.79 -3.69; Ir 1.38 0.79 -3.69; Ir 0.00 -1.59 -3.69"}}, "clean_surface": {"work_function_eV": {"r²SCAN+rVV10": 5.58, "PBEsol": 5.58, "RPBE": 5.31}, "top_layer's_d_band_centre_from_the_Fermi_level_eV": {"r²SCAN+rVV10": {"Ir": -2.11}}}, "free_atom": {"moment_muB": {"r²SCAN+rVV10": 4.0, "PBEsol": 4.0, "RPBE": 4.0}}, "notes_on_the_results": {"doubts": ["For the clean slab, the program warned in r²SCAN+rVV10 that it couldn't rule out a lower magnetic state.", "The methods give the adatom unlike spins at its lowest site, with 1.6 μB in r²SCAN+rVV10, 0.0 μB in PBEsol and 0.0 μB in RPBE."]}, "run_times": ["r²SCAN+rVV10 relaxation of a bulk metal in the DFT code (1 atoms): 12 s on 8 vCPUs (AMD EPYC).", "r²SCAN+rVV10 relaxation of a clean slab (64 atoms): 1,536 s on 16 vCPUs (AMD EPYC).", "search for sites and paths on the learned potential PET-MAD-S v1.6.0 (65 atoms): 213 s on 8 vCPUs (AMD EPYC).", "r²SCAN+rVV10 single points that steer the search in the DFT code, 2 runs (65 atoms): 393 to 555 s each on 16 vCPUs (AMD EPYC, Intel Xeon).", "search for sites and paths on the learned potential PET-OMat-S v1.0.0, corrected to the DFT points so far, 2 runs (65 atoms): 97 to 145 s each on 8 vCPUs (AMD EPYC).", "r²SCAN+rVV10 points that settle a minimum, and its search for lower states, in the DFT code, 2 runs (65 atoms): 664 to 1,517 s each on 16 vCPUs (AMD EPYC, Intel Xeon).", "r²SCAN+rVV10 points that settle a saddle, and its search for lower states, in the DFT code (65 atoms): 2,204 s on 16 vCPUs (Intel Xeon).", "r²SCAN+rVV10 single point of a clean slab, with the search for lower states, in the DFT code (64 atoms): 1,918 s on 16 vCPUs (AMD EPYC).", "r²SCAN+rVV10 states of a free atom in the DFT code (1 atoms): 60 s on 8 vCPUs (AMD EPYC).", "r²SCAN+rVV10 single points for the adatom's vibrations in the DFT code, 2 runs (65 atoms): 1,208 to 1,637 s each on 16 vCPUs (AMD EPYC 9755, Intel Xeon 6975P-C).", "PBEsol relaxation of a bulk metal in the DFT code (1 atoms): 8 s on 8 vCPUs (AMD EPYC).", "PBEsol relaxation of a clean slab, 2 runs (64 atoms): 31 to 335 s each on 16 vCPUs (AMD EPYC).", "PBEsol single point of a clean slab, with the search for lower states, in the DFT code (64 atoms): 379 s on 16 vCPUs (AMD EPYC).", "PBEsol states of a free atom in the DFT code (1 atoms): 14 s on 8 vCPUs (AMD EPYC).", "PBEsol points that settle a minimum, and its search for lower states, in the DFT code, 2 runs (65 atoms): 409 to 469 s each on 16 vCPUs (AMD EPYC).", "PBEsol points that settle a saddle, and its search for lower states, in the DFT code (65 atoms): 326 s on 16 vCPUs (AMD EPYC).", "RPBE relaxation of a bulk metal in the DFT code (1 atoms): 9 s on 8 vCPUs (AMD EPYC).", "RPBE relaxation of a clean slab, 2 runs (64 atoms): 33 to 1,202 s each on 16 vCPUs (AMD EPYC, Intel Xeon).", "RPBE single point of a clean slab, with the search for lower states, in the DFT code (64 atoms): 307 s on 16 vCPUs (AMD EPYC).", "RPBE states of a free atom in the DFT code (1 atoms): 16 s on 8 vCPUs (AMD EPYC).", "RPBE points that settle a minimum, and its search for lower states, in the DFT code, 2 runs (65 atoms): 876 to 1,072 s each on 16 vCPUs (AMD EPYC 9755, Intel Xeon).", "RPBE points that settle a saddle, and its search for lower states, in the DFT code (65 atoms): 805 s on 16 vCPUs (AMD EPYC 9755)."]}